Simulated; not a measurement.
{"formula": "WFe4Ni", "space_group": "F-43m", "property": "plasma frequency and Fermi velocity", "method": {"name": "r²SCAN", "program": "The DFT code and BoltzTraP2 26.3.1", "known_error": "In our tests on 28 metals, its plasma frequencies missed the measured ones by 13% in the median and were mostly too high, most of all in the magnets Fe and FeSn, at 1.7 and 2.6 times the measured."}, "notes": ["BoltzTraP2 interpolated the bands from 256 irreducible k-points. The sums over the Fermi surface are at 300 K, without spin–orbit coupling. The plasma frequency is Drude's, unscreened. All electrons are taken to have one mean free path λ, which isn't calculated. Correlations that make electrons heavier are left out.", "These are the figures of the magnetic order that is given, and can change much with that order.", "The remaining notes are on the crystal's structure and ground state.", "r²SCAN puts the magnetic metals Cr, Fe and Co too low in energy beside many of their compounds, so one that has been made can seem unstable, most of all where that element is among its competing phases.", "The magnetic orders were compared without spin–orbit coupling, which is strong on W, and can change which is lowest.", "r²SCAN can give a metal moments that are too large, or that the real one lacks, and can choose the wrong order."], "structure": {"cell": {"a": 6.592}, "sites": [["W", "4a", 0, 0, 0], ["Fe", "16e", 0.6251, 0.6251, 0.6251], ["Ni", "4c", 0.25, 0.25, 0.25]], "relaxed_in": "r²SCAN", "starting_structure": "a calculated one from the Alexandria database"}, "values": {"plasma_frequency_eV": 3.64, "rms_fermi_velocity_1e5_m_per_s": 2.61, "resistivity_times_mean_free_path_1e-16_ohm_m2": 10.7, "spin_polarisation_of_current_percent": -7}, "ground_state": {"method": "r²SCAN", "program": "dft", "energy_above_hull_meV_per_atom": 248, "magnetic_order": "ferrimagnetic"}, "notes_on_the_results": {"notes": ["The mean plasma frequency is 2.48 eV for the majority spin and 2.66 eV for the minority spin, which add in squares. In these sums the two spins have 0.31 and 0.58 states per eV and atom, with root-mean-square velocities of 3.03 and 2.37 × 10⁵ m/s. With one relaxation time, the current's spin polarisation is 7%, in favour of the minority spin."]}, "run_times": {"this_property": ["r²SCAN single point with band energies, 2 runs (6 atoms, 11×11×11 k-mesh, spin-polarised): 20 s (bands at 45 k-points) and 25 s (bands at 104 k-points) on 4 vCPUs (AMD EPYC).", "r²SCAN single point with band energies, 3 runs (6 atoms, 11×11×11 k-mesh, spin-polarised): from 16 s to 22 s (both of those: bands at 320 k-points) on 16 vCPUs (AMD EPYC), summing to 54 s.", "BoltzTraP2, band interpolation and Boltzmann transport, 3 runs (6 atoms, 8 bands): from 6 s (45 irreducible k-points) to 8 s (256 irreducible k-points) on 4 vCPUs (AMD EPYC), summing to 20 s.", "Together these used 19 vCPU-minutes."]}}